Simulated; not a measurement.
{"formula": "ScZrFeSi2", "space_group": "C2/m", "property": "plasma frequency and Fermi velocity", "method": {"name": "r²SCAN", "program": "The DFT code and BoltzTraP2 26.3.1", "known_error": "In our tests on 28 metals, its plasma frequencies missed the measured ones by 13% in the median and were mostly too high, most of all in the magnets Fe and FeSn, at 1.7 and 2.6 times the measured."}, "notes": ["BoltzTraP2 interpolated the bands from 7348 irreducible k-points. The sums over the Fermi surface are at 300 K, without spin–orbit coupling, averaged over magnetic domains. The plasma frequency is Drude's, unscreened. All electrons are taken to have one mean free path λ, which isn't calculated. Correlations that make electrons heavier are left out.", "These are the figures of the magnetic order that is given, and can change much with that order.", "The remaining notes are on the crystal's structure and ground state.", "r²SCAN puts the magnetic metals Cr, Fe and Co too low in energy beside many of their compounds, so one that has been made can seem unstable, most of all where that element is among its competing phases.", "r²SCAN can give a metal moments that are too large, or that the real one lacks, and can choose the wrong order."], "caution": "The crystal's structure or ground state is in some doubt; see the notes after the results.", "structure": {"cell": {"a": 9.93, "b": 3.915, "c": 9.53, "beta": 118.38}, "sites": [["Sc", "4i", 0.0013, 0, 0.1748], ["Zr", "4i", 0.1878, 0, 0.6033], ["Fe", "4i", 0.2782, 0, 0.1316], ["Si", "4i", 0.3567, 0, 0.9329], ["Si", "4i", 0.4866, 0, 0.6215]], "relaxed_in": "r²SCAN", "starting_structure": "a calculated one from the Open Quantum Materials Database"}, "values": {"plasma_frequency_eV": 1.6, "rms_fermi_velocity_1e5_m_per_s": 2.0, "resistivity_times_mean_free_path_1e-16_ohm_m2": 42.0, "lowest_plasma_frequency_eV": 1.47, "highest_plasma_frequency_eV": 1.69, "resistivity_times_mean_free_path_along_best_axis_1e-16_ohm_m2": 38.6, "resistivity_times_mean_free_path_along_worst_axis_1e-16_ohm_m2": 48.2}, "ground_state": {"method": "r²SCAN", "program": "dft", "energy_above_hull_meV_per_atom": 10, "magnetic_order": "antiferromagnetic"}, "notes_on_the_results": {"notes": ["The plasma frequency is 1.69 eV at 5° from [10−1], 1.63 along b and 1.47 at 8° from [101], with a root mean square of 1.60. On their own k-mesh, these sums have 0.40 states per eV and atom at the Fermi level.", "The resistivity times λ is 38.6 × 10⁻¹⁶ Ω m² at 2° from [10−1], 40.3 along b and 48.2 along [101], with a harmonic mean of 42.0.", "The remaining notes are on the crystal's structure and ground state.", "In its magnetic order, a distortion strains the crystal by up to 0.3% and shifts atoms by up to 0.02 Å, which is averaged out in the structure that is given."]}, "run_times": {"this_property": ["r²SCAN single point with band energies, 29 runs (20 atoms, 320 k-points, spin-polarised): from 65 s (bands at 133 k-points) to 2.7 min (bands at 490 k-points) on 16 vCPUs (AMD EPYC), summing to 58 min.", "BoltzTraP2, band interpolation and Boltzmann transport, 4 runs (20 atoms, 18 bands): from 4 s (133 irreducible k-points) to 30 s (2,653 irreducible k-points) on 4 vCPUs (Intel Xeon), summing to 44 s.", "BoltzTraP2, band interpolation and Boltzmann transport (20 atoms, 18 bands, 7,348 irreducible k-points): 2.8 min on 32 vCPUs (AMD EPYC).", "Together these used 17 vCPU-hours."]}}